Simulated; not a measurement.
{"formula": "TlC4O2F2", "space_group": "P-1", "property": "Bader charges", "method": {"name": "r²SCAN, with Bader's analysis of the density", "program": "our DFT code", "known_error": "In our tests on over 100 crystals, our DFT code's and VASP's mean charges of an element differed by 0.01 e in the median, and by about 0.3 e at most, in perchlorates, where our DFT code's match a calculation with all the electrons."}, "notes": ["Sites are numbered by element in the order of the structure's list, and are given only where an element's atoms differ by 0.05 e or more.", "A Bader charge is not an oxidation state: in a salt it's usually smaller, and in an alloy it also counts how the atoms share the space.", "Our own script averages the atoms' charges, and gives any maximum of the density on a bond between two like atoms of a non-metal or metalloid to those atoms.", "The values leave out spin–orbit coupling.", "The remaining notes are on the crystal's structure and ground state.", "The gap in r²SCAN is typically 20 to 30% too narrow, by our tests."], "structure": {"cell": {"a": 3.692, "b": 6.804, "c": 10.156, "alpha": 106.77, "beta": 93.74, "gamma": 92.96}, "sites": [["Tl", "2i", 0.1755, 0.2871, 0.0914], ["C", "2i", 0.3844, 0.8856, 0.5819], ["C", "2i", 0.4, 0.7943, 0.4417], ["C", "2i", 0.4643, 0.1912, 0.7979], ["C", "2i", 0.484, 0.0934, 0.6446], ["O", "2i", 0.3353, 0.3637, 0.8352], ["O", "2i", 0.4247, 0.9088, 0.1226], ["F", "2i", 0.2568, 0.7672, 0.656], ["F", "2i", 0.288, 0.5954, 0.3912]], "relaxed_in": "r²SCAN", "starting_structure": "a measured one from the Crystallography Open Database"}, "values": {"mean_charges_e": {"Tl": 0.85, "C": 0.76, "O": -1.27, "F": -0.68}, "charges_of_unlike_sites_e": {"C1": 0.58, "C2": 0.6, "C3": 1.8, "C4": 0.06}, "mean_basin_volumes_Å3": {"Tl": 28.4, "C": 7.7, "O": 15.8, "F": 15.2}}, "ground_state": {"method": "r²SCAN", "program": "our DFT code", "energy_above_hull_meV_per_atom": 264, "magnetic_order": "none"}, "run_times": {"this_property": ["Our DFT code, r²SCAN single point with Bader charges (18 atoms, 180 k-points): 11 s on 16 vCPUs (AMD EPYC)."]}}